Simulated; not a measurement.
{"material": "K(110) on MgF₂(100) (rutile structure)", "family": "metal films on ceramics with which they would react", "design": {"metal": "K(110)", "substrate": "MgF2(100)"}, "interface": "K(110) on MgF₂(100) (rutile structure)", "metal_structure": "bcc", "model": "A clean film on a clean face, at 0 K. It is strained to a common cell with at least six of its atoms to a layer, and never to a smaller one or a multiple of that, even where the two lattices match, so it usually meets the face at many different sites. The work of adhesion is the work to part them, or twice the metal's surface energy if that is less. The contact angle follows from it by the Young–Dupré equation.", "method": "r²SCAN+rVV10 with PAW at 450 eV, in the DFT code. The learned potential PET-MAD searched for the face's reconstruction and the film's placing, and DFT relaxed the lowest that it found, with the ceramic's lower half held and the film's outer layers rigid. There is no dipole correction. Each material's crystal and surface energy, and an insulator's band edges, were calculated once beforehand, and aren't among this design's timed runs.", "check_against_measurements": {"summary": "This method failed its check. On 45 pairs that would react, changes in the work of adhesion were 1.3 J/m² from those of liquid drops, mostly read at second hand, where 0.45 was allowed and predicting none gives 0.94. Under half of the large changes had the right sign. The drops' works were divided by 0.78, for temperature. A real drop lies on the products of its reaction, while this film lies on the unreacted crystal. The angle was not scored, and the height and any barrier are unchecked.", "properties": {}}, "known_limit": "The work to part is the strained film's, while the metal's surface energy is the unstrained one. The contact angle, the cap on the work of adhesion and any interface energy therefore mix the two, and may be biased where the strain changes the film's area by over 5%, as it does in this cell. The size of that bias wasn't calculated.", "warnings": ["A barrier below about 1 eV may be no barrier at all, since r²SCAN's Fermi level stops near its own conduction edge, which lies up to 0.8 eV below HSE06's."], "caution": "Some of these results are doubtful; see the notes after them.", "work_of_adhesion_J_per_m2": 0.26, "work_to_part_J_per_m2": 0.34, "work_to_part_before_sides_relax_J_per_m2": 0.39, "work_to_part_by_PET_MAD_J_per_m2": 0.41, "given_back_as_sides_relax_J_per_m2": {"film": 0.02, "ceramic": 0.03}, "contact_angle_degrees": 0, "metal_surface_energy_J_per_m2": 0.13, "ceramic_surface_energy_mean_of_both_faces_J_per_m2": 1.01, "first_layer_above_highest_ceramic_atom_angstrom": 2.37, "first_layer_to_nearest_ceramic_atom": {"K–F": {"least_angstrom": 2.59, "mean_angstrom": 2.64, "film_atoms": 6, "film_atoms_near_the_least": 6, "near_means_within_angstrom": 0.35}, "K–Mg": {"least_angstrom": 3.51, "mean_angstrom": 3.74, "film_atoms": 6, "film_atoms_near_the_least": 4, "near_means_within_angstrom": 0.35}}, "in_the_top_angstrom_of_a_cell_of_the_bare_face": "1 F and 1 Mg", "area_angstrom2": 125.9, "film_principal_strains": [0.0501, 0.0054], "angle_as_laid_between_film_shortest_in_plane_bond_and_face_shortest_repeat_degrees": 29.6, "k_mesh": [3, 2, 1], "electron_barrier_with_HSE06_edges_eV": 0.75, "ceramic_HSE06_gap_on_its_mesh_eV": 9.54, "barrier_range_over_the_middle_atoms_eV": 0.09, "barrier_definition": "The bulk's HSE06 conduction edge, lined up on the electrostatic potential at the slab's middle atoms, less the slab's r²SCAN+rVV10 Fermi level. The range is the span of those atoms' line-ups. That span is between single sites of a thin, relaxed slab, and isn't the mean's error. In 173 test designs the innermost atoms alone moved the mean by at most about 0.25 eV.", "bulk_HSE06_and_r2SCAN_edges_seconds_on_16_CPUs": 7, "structure_relaxed_by_PET_MAD": {"cell_angstrom": [[0.0, -9.115, 0.0], [13.813, -3.038, 0.0], [0.0, 0.0, 33.655]], "elements": ["F", "F", "F", "F", "F", "F", "F", "F", "F", "Mg", "Mg", "Mg", "Mg", "Mg", "Mg", "Mg", "Mg", "Mg", "F", "F", "F", "F", "F", "F", "F", "F", "F", "F", "F", "F", "F", "F", "F", "F", "F", "F", "Mg", "Mg", "Mg", "Mg", "Mg", "Mg", "Mg", "Mg", "Mg", "F", "F", "F", "F", "F", "F", "F", "F", "F", "F", "F", "F", "F", "F", "F", "F", "F", "F", "Mg", "Mg", "Mg", "Mg", "Mg", "Mg", "Mg", "Mg", "Mg", "F", "F", "F", "F", "F", "F", "F", "F", "F", "F", "F", "F", "F", "F", "F", "F", "F", "F", "Mg", "Mg", "Mg", "Mg", "Mg", "Mg", "Mg", "Mg", "Mg", "F", "F", "F", "F", "F", "F", "F", "F", "F", "K", "K", "K", "K", "K", "K", "K", "K", "K", "K", "K", "K", "K", "K", "K", "K", "K", "K", "K", "K", "K", "K", "K", "K"], "positions_angstrom": [[6.231, -9.118, 5.5], [1.627, -9.118, 5.5], [6.231, -6.079, 5.5], [1.627, -6.079, 5.5], [10.836, -9.118, 5.5], [6.231, -3.041, 5.5], [1.627, -3.041, 5.5], [10.836, -6.079, 5.5], [10.836, -3.041, 5.5], [6.842, -7.598, 6.459], [2.238, -7.598, 6.459], [6.842, -4.56, 6.459], [2.238, -4.56, 6.459], [11.446, -7.598, 6.459], [6.842, -1.522, 6.459], [2.238, -1.522, 6.459], [11.446, -4.56, 6.459], [11.446, -10.637, 6.459], [7.91, -9.117, 7.314], [3.306, -9.117, 7.314], [7.91, -6.078, 7.314], [3.306, -6.078, 7.314], [12.515, -9.117, 7.314], [7.91, -3.04, 7.314], [3.306, -3.04, 7.314], [12.515, -6.078, 7.314], [12.515, -3.04, 7.314], [5.547, -7.597, 7.907], [0.943, -7.597, 7.907], [5.547, -4.559, 7.907], [0.943, -4.559, 7.907], [10.152, -7.597, 7.907], [5.547, -1.52, 7.907], [0.943, -1.52, 7.907], [10.152, -4.559, 7.907], [10.152, -10.635, 7.907], [9.21, -9.115, 8.783], [4.606, -9.115, 8.783], [9.21, -6.077, 8.783], [4.606, -6.077, 8.783], [0.001, -6.077, 8.783], [9.21, -3.039, 8.783], [4.606, -3.039, 8.783], [0.001, -3.039, 8.783], [0.001, -0.001, 8.783], [8.3, -7.596, 9.692], [3.696, -7.596, 9.692], [8.3, -4.557, 9.692], [3.696, -4.557, 9.692], [12.904, -7.596, 9.692], [8.3, -10.634, 9.692], [3.696, -1.519, 9.692], [12.904, -4.557, 9.692], [12.904, -10.634, 9.692], [5.955, -9.113, 10.263], [1.354, -9.11, 10.257], [5.958, -6.076, 10.26], [1.357, -6.079, 10.259], [10.565, -9.117, 10.271], [5.961, -3.039, 10.257], [1.357, -3.041, 10.258], [10.566, -6.078, 10.261], [10.566, -3.036, 10.265], [6.912, -7.592, 11.062], [2.31, -7.594, 11.067], [6.912, -4.556, 11.065], [2.316, -4.56, 11.059], [11.524, -7.595, 11.066], [6.916, -1.519, 11.057], [2.311, -1.517, 11.053], [11.517, -4.557, 11.068], [11.528, -10.635, 11.074], [7.839, -9.114, 12.014], [3.237, -9.117, 12.012], [7.837, -6.076, 12.023], [3.239, -6.075, 12.028], [12.449, -9.111, 12.043], [7.837, -3.039, 12.026], [3.231, -3.037, 12.027], [12.449, -6.077, 12.026], [12.446, -3.046, 12.04], [5.632, -7.586, 12.606], [1.026, -7.597, 12.612], [5.617, -4.554, 12.593], [1.026, -4.568, 12.577], [10.233, -7.591, 12.595], [5.628, -1.517, 12.581], [1.022, -1.511, 12.572], [10.218, -4.561, 12.596], [10.234, -10.638, 12.605], [9.198, -9.108, 13.359], [4.596, -9.111, 13.355], [9.183, -6.087, 13.385], [4.584, -6.072, 13.397], [13.81, -9.107, 13.401], [9.183, -3.036, 13.39], [4.591, -3.021, 13.378], [13.835, -6.077, 13.348], [13.804, -3.048, 13.397], [8.626, -7.613, 14.49], [3.991, -7.608, 14.477], [8.661, -4.567, 14.518], [4.073, -4.537, 14.525], [13.321, -7.567, 14.529], [8.603, -10.616, 14.482], [4.046, -1.498, 14.497], [13.317, -4.59, 14.528], [13.237, -10.636, 14.512], [16.855, -11.652, 16.81], [12.248, -10.64, 16.996], [7.667, -9.548, 16.802], [13.212, -15.149, 16.939], [8.623, -14.074, 17.162], [17.835, -16.163, 17.148], [16.346, -13.878, 20.782], [11.79, -12.933, 20.84], [7.166, -11.828, 20.79], [14.742, -9.058, 20.497], [10.126, -8.005, 20.497], [5.492, -7.026, 20.504], [15.599, -11.368, 24.406], [10.995, -10.355, 24.406], [6.39, -9.342, 24.406], [13.297, -15.419, 24.406], [8.692, -14.406, 24.406], [17.901, -16.431, 24.406], [16.75, -13.9, 28.155], [12.146, -12.887, 28.155], [7.541, -11.874, 28.155], [14.448, -8.836, 28.155], [9.844, -7.823, 28.155], [5.239, -6.81, 28.155]]}, "structure_relaxed_by_DFT": {"cell_angstrom": [[0.0, -9.115, 0.0], [13.813, -3.038, 0.0], [0.0, 0.0, 33.655]], "elements": ["F", "F", "F", "F", "F", "F", "F", "F", "F", "Mg", "Mg", "Mg", "Mg", "Mg", "Mg", "Mg", "Mg", "Mg", "F", "F", "F", "F", "F", "F", "F", "F", "F", "F", "F", "F", "F", "F", "F", "F", "F", "F", "Mg", "Mg", "Mg", "Mg", "Mg", "Mg", "Mg", "Mg", "Mg", "F", "F", "F", "F", "F", "F", "F", "F", "F", "F", "F", "F", "F", "F", "F", "F", "F", "F", "Mg", "Mg", "Mg", "Mg", "Mg", "Mg", "Mg", "Mg", "Mg", "F", "F", "F", "F", "F", "F", "F", "F", "F", "F", "F", "F", "F", "F", "F", "F", "F", "F", "Mg", "Mg", "Mg", "Mg", "Mg", "Mg", "Mg", "Mg", "Mg", "F", "F", "F", "F", "F", "F", "F", "F", "F", "K", "K", "K", "K", "K", "K", "K", "K", "K", "K", "K", "K", "K", "K", "K", "K", "K", "K", "K", "K", "K", "K", "K", "K"], "positions_angstrom": [[6.231, -9.118, 5.5], [1.627, -9.118, 5.5], [6.231, -6.079, 5.5], [1.627, -6.079, 5.5], [10.836, -9.118, 5.5], [6.231, -3.041, 5.5], [1.627, -3.041, 5.5], [10.836, -6.079, 5.5], [10.836, -3.041, 5.5], [6.842, -7.598, 6.459], [2.238, -7.598, 6.459], [6.842, -4.56, 6.459], [2.238, -4.56, 6.459], [11.446, -7.598, 6.459], [6.842, -1.522, 6.459], [2.238, -1.522, 6.459], [11.446, -4.56, 6.459], [11.446, -10.637, 6.459], [7.91, -9.117, 7.314], [3.306, -9.117, 7.314], [7.91, -6.078, 7.314], [3.306, -6.078, 7.314], [12.515, -9.117, 7.314], [7.91, -3.04, 7.314], [3.306, -3.04, 7.314], [12.515, -6.078, 7.314], [12.515, -3.04, 7.314], [5.547, -7.597, 7.907], [0.943, -7.597, 7.907], [5.547, -4.559, 7.907], [0.943, -4.559, 7.907], [10.152, -7.597, 7.907], [5.547, -1.52, 7.907], [0.943, -1.52, 7.907], [10.152, -4.559, 7.907], [10.152, -10.635, 7.907], [9.21, -9.115, 8.783], [4.606, -9.115, 8.783], [9.21, -6.077, 8.783], [4.606, -6.077, 8.783], [0.001, -6.077, 8.783], [9.21, -3.039, 8.783], [4.606, -3.039, 8.783], [0.001, -3.039, 8.783], [0.001, -0.001, 8.783], [8.3, -7.596, 9.692], [3.696, -7.596, 9.692], [8.3, -4.557, 9.692], [3.696, -4.557, 9.692], [12.904, -7.596, 9.692], [8.3, -10.634, 9.692], [3.696, -1.519, 9.692], [12.904, -4.557, 9.692], [12.904, -10.634, 9.692], [5.988, -9.116, 10.205], [1.386, -9.109, 10.197], [5.992, -6.073, 10.202], [1.39, -6.078, 10.201], [10.596, -9.122, 10.209], [5.993, -3.041, 10.203], [1.389, -3.042, 10.201], [10.595, -6.08, 10.199], [10.598, -3.038, 10.203], [6.908, -7.593, 11.094], [2.301, -7.593, 11.106], [6.911, -4.558, 11.107], [2.317, -4.561, 11.093], [11.518, -7.599, 11.09], [6.917, -1.524, 11.094], [2.307, -1.516, 11.084], [11.505, -4.559, 11.1], [11.527, -10.641, 11.106], [7.851, -9.113, 11.972], [3.246, -9.116, 11.971], [7.843, -6.081, 11.998], [3.244, -6.075, 12.003], [12.451, -9.11, 12.009], [7.848, -3.042, 12.004], [3.236, -3.035, 12.0], [12.45, -6.08, 11.98], [12.45, -3.052, 12.004], [5.591, -7.583, 12.56], [0.98, -7.599, 12.576], [5.578, -4.553, 12.562], [0.987, -4.572, 12.534], [10.196, -7.593, 12.545], [5.591, -1.52, 12.544], [0.981, -1.508, 12.528], [10.179, -4.571, 12.561], [10.199, -10.654, 12.557], [9.197, -9.122, 13.371], [4.578, -9.113, 13.378], [9.163, -6.104, 13.429], [4.56, -6.073, 13.447], [13.779, -9.108, 13.446], [9.164, -3.048, 13.449], [4.565, -3.016, 13.425], [13.811, -6.079, 13.357], [13.768, -3.054, 13.444], [8.546, -7.648, 14.433], [3.907, -7.622, 14.408], [8.553, -4.588, 14.456], [3.97, -4.534, 14.465], [13.222, -7.55, 14.46], [8.518, -10.604, 14.406], [3.951, -1.481, 14.441], [13.213, -4.614, 14.456], [13.111, -10.635, 14.428], [16.936, -11.76, 16.673], [12.28, -10.645, 16.878], [7.752, -9.349, 16.607], [13.01, -15.208, 16.774], [8.435, -14.021, 17.04], [17.649, -16.26, 17.041], [16.322, -13.843, 20.677], [11.788, -12.881, 20.734], [7.171, -11.75, 20.682], [14.763, -9.045, 20.474], [10.141, -8.004, 20.51], [5.535, -7.016, 20.496], [15.595, -11.381, 24.357], [10.991, -10.368, 24.357], [6.386, -9.356, 24.357], [13.293, -15.432, 24.357], [8.689, -14.419, 24.357], [17.897, -16.445, 24.357], [16.746, -13.913, 28.106], [12.142, -12.9, 28.106], [7.538, -11.888, 28.106], [14.444, -8.849, 28.106], [9.84, -7.837, 28.106], [5.236, -6.824, 28.106]]}, "work_of_adhesion_is_capped": "The calculated work to part is larger than the metal's own work of cohesion, so the work of adhesion is the latter. The work to part is the interface's, and a margin of under about 0.1 J/m² doesn't settle which would break first.", "notes_on_the_results": {"warnings": ["The first layer's atoms have moved sideways against one another by 0.8 Å in rms, so that layer has turned or rearranged under the rest of the film, and the results are for that structure. In PET-MAD this placing takes 0.41 J/m² to part, against a median of 0.41 for all 16.", "By PET-MAD's energies of known phases, these two would react, by 0.12 eV an atom. This is their contact before any new phase has grown."]}, "run_times": ["search of a film's placings with PET-MAD (132 atoms): 83 s on 16 vCPUs (AMD EPYC).", "r²SCAN+rVV10 relaxation of a slab, 5 runs (24 to 132 atoms): 25 to 270 s each on 16 vCPUs (AMD EPYC, Intel Xeon).", "r²SCAN+rVV10 levels of a slab (132 atoms): 137 s on 16 vCPUs (Intel Xeon)."]}